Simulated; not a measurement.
{"formula": "Bi5Sb2O12", "space_group": "C2/m", "property": "electric field gradients and quadrupole couplings", "method": {"name": "r²SCAN", "program": "dft", "known_error": "In our tests on 74 crystals, 83 quadrupole couplings of various elements lay typically 10% from the measured ones, and within 25% four times in five, though small ones can be far off."}, "notes": ["The gradients are for atoms at rest. Vzz is the tensor's principal value of largest size. A coupling is the size of eQVzz/h, for the isotope's tabulated quadrupole moment Q (Stone, IAEA, INDC(NDS)-0833, 2021, and for Bi arXiv:2503.19488). A site's number counts its element's sites in the structure's order. The gradients are calculated with harder PAW data than usual, which can change the gradients at elements other than Bi by about a tenth.", "Spin–orbit coupling is left out, which can move the gradients at and beside Bi and Sb. In our tests it moved some heavy elements' by next to nothing, and Bi's in Bi₂Se₃ by over half."], "caution": "Some of these results are doubtful; see the notes after them.", "values": {"sites": {"Bi1": {"Vzz_1e21_V_per_m2": -10.8, "asymmetry": 0.88, "Vzz_axis": "at 40° to its shortest bond (to O)", "isotope": "209Bi", "quadrupole_coupling_size_MHz": 110, "highest_NQR_line_MHz": 17.2}, "Bi2": {"Vzz_1e21_V_per_m2": -14.1, "asymmetry": 0.11, "Vzz_axis": "along c", "isotope": "209Bi", "quadrupole_coupling_size_MHz": 143, "highest_NQR_line_MHz": 23.9}, "Bi3": {"Vzz_1e21_V_per_m2": 21.1, "asymmetry": 0.72, "Vzz_axis": "at 87° to its shortest bond (to O)", "isotope": "209Bi", "quadrupole_coupling_size_MHz": 216, "highest_NQR_line_MHz": 34.4}, "Sb": {"Vzz_1e21_V_per_m2": 9.86, "asymmetry": 0.77, "isotope": "121Sb", "quadrupole_coupling_size_MHz": 129, "highest_NQR_line_MHz": 35.6}, "O1": {"Vzz_1e21_V_per_m2": -11.1, "asymmetry": 0.4, "isotope": "17O", "quadrupole_coupling_size_MHz": 6.86, "highest_NQR_line_MHz": 2.0}, "O2": {"Vzz_1e21_V_per_m2": 7.04, "asymmetry": 0.68, "isotope": "17O", "quadrupole_coupling_size_MHz": 4.36, "highest_NQR_line_MHz": 1.22}, "O3": {"Vzz_1e21_V_per_m2": -4.24, "asymmetry": 0.91, "isotope": "17O", "quadrupole_coupling_size_MHz": 2.62, "highest_NQR_line_MHz": 0.703}, "O4": {"Vzz_1e21_V_per_m2": 6.82, "asymmetry": 0.76, "isotope": "17O", "quadrupole_coupling_size_MHz": 4.22, "highest_NQR_line_MHz": 1.16}}}, "structure": {"cell": {"a": 13.301, "b": 6.184, "c": 7.687, "beta": 110.03}, "sites": [["Bi", "2a", 0, 0, 0], ["Bi", "4i", 0.2879, 0, 0.1509], ["Bi", "4i", 0.3085, 0, 0.6862], ["Sb", "4h", 0, 0.2459, 0.5], ["O", "4i", 0.0051, 0, 0.3261], ["O", "4i", 0.4969, 0, 0.6729], ["O", "8j", 0.1488, 0.241, 0.0982], ["O", "8j", 0.1602, 0.2626, 0.6071]], "relaxed_in": "r²SCAN", "starting_structure": "a calculated one from the Alexandria database"}, "ground_state": {"method": "r²SCAN", "program": "dft", "energy_above_hull_meV_per_atom": 128, "magnetic_order": "none"}, "notes_on_the_results": {"notes": ["By Löwdin's projections, Bi1's p orbital along the axis of Vzz holds 0.54 electrons, and the two across it 0.54 each on average; Bi2's p orbital along the axis of Vzz holds 0.62 electrons, and the two across it 0.53 each on average; Bi3's p orbital along the axis of Vzz holds 0.54 electrons, and the two across it 0.54 each on average. These counts move charge from anions to cations, so they compare only between sites with like neighbours, and to about 0.03 electron. In our tests an imbalance of under 0.2 electron followed the gradient poorly.", "At Sb, O1, O2, O3 and O4, a coarser mesh of k-points may change the gradient by up to a quarter, or by 0.04 × 10²¹ V/m² where it is small.", "Where the asymmetry is near 1, Vzz's sign and axis say little.", "The remaining notes are on the crystal's structure and ground state.", "Spin–orbit coupling takes the ground state's density of states at the Fermi level from 0.08 to 0.15 per eV per atom."]}, "run_times": {"this_property": ["r²SCAN single point with electric field gradients, 2 runs (19 atoms, 800 eV cutoff): 59 s (300 k-points) and 3.6 min (675 k-points) on 16 vCPUs (Intel Xeon).", "r²SCAN single point (19 atoms, 300 k-points): 31 s on 16 vCPUs (Intel Xeon).", "Together these used 82 vCPU-minutes."]}}